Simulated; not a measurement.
{"formula": "BaMgIr", "space_group": "P4/nmm", "property": "plasma frequency and Fermi velocity", "method": {"name": "r²SCAN", "program": "The DFT code and BoltzTraP2 26.3.1", "known_error": "In our tests on 28 metals, its plasma frequencies missed the measured ones by 13% in the median and were mostly too high, most of all in the magnets Fe and FeSn, at 1.7 and 2.6 times the measured."}, "notes": ["BoltzTraP2 interpolated the bands from 140 irreducible k-points. The sums over the Fermi surface are at 300 K, without spin–orbit coupling. The plasma frequency is Drude's, unscreened. All electrons are taken to have one mean free path λ, which isn't calculated. Correlations that make electrons heavier are left out."], "values": {"plasma_frequency_eV": 4.08, "rms_fermi_velocity_1e5_m_per_s": 5.48, "resistivity_times_mean_free_path_1e-16_ohm_m2": 17.6, "lowest_plasma_frequency_eV": 3.0, "highest_plasma_frequency_eV": 4.52, "resistivity_times_mean_free_path_along_best_axis_1e-16_ohm_m2": 15.1, "resistivity_times_mean_free_path_along_worst_axis_1e-16_ohm_m2": 26.0}, "structure": {"origin_choice": 2, "cell": {"a": 4.304, "c": 8.21}, "sites": [["Ba", "2c", 0.25, 0.25, 0.3356], ["Mg", "2a", 0.75, 0.25, 0], ["Ir", "2c", 0.25, 0.25, 0.7973]], "relaxed_in": "r²SCAN", "starting_structure": "a calculated one from the Alexandria database"}, "ground_state": {"method": "r²SCAN", "program": "dft", "energy_above_hull_meV_per_atom": 61, "magnetic_order": "none"}, "notes_on_the_results": {"notes": ["The plasma frequency is 4.52 eV in the ab plane and 3.00 along c, with a root mean square of 4.08. On their own k-mesh, these sums have 0.54 states per eV and atom at the Fermi level.", "The resistivity times λ is 15.1 × 10⁻¹⁶ Ω m² in the ab plane and 26.0 along c, with a harmonic mean of 17.6."]}, "run_times": {"this_property": ["r²SCAN single point with band energies, 2 runs (6 atoms, 294 k-points): 11 s (bands at 60 k-points) and 13 s (bands at 140 k-points) on 4 vCPUs (Intel Xeon).", "r²SCAN single point with band energies (6 atoms, 294 k-points, bands at 320 k-points): 9 s on 16 vCPUs (Intel Xeon).", "BoltzTraP2, band interpolation and Boltzmann transport, 2 runs (6 atoms, 4 bands): 5 s (60 irreducible k-points) and 6 s (140 irreducible k-points) on 4 vCPUs (AMD EPYC).", "Together these used 4.7 vCPU-minutes."]}}